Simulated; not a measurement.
{"formula": "Ca2Nb2O7", "space_group": "C2/m", "property": "band gap under pressure", "method": {"name": "r²SCAN, from cells of slightly less and more volume with the shape and atoms relaxed, at 0 K", "program": "dft", "known_error": "In our tests of r²SCAN on nine mostly stiff crystals without moments, the gap's dE/d ln V was on average 1.0 eV from the measured one and its dE/dP 7 meV per GPa, though a soft crystal's error per GPa can be many times that."}, "notes": ["The remaining notes are on the crystal's structure and ground state.", "In a wide-gap oxide of Ti, V, Nb, Ta, Mo or W, the gap in r²SCAN is typically 0 to 15% below the measured edge of absorption, by our tests."], "values": {"gap_slope_with_pressure_meV_per_GPa": 23.0, "gap_slope_with_log_volume_eV": -2.0, "least_direct_gap_slope_with_log_volume_eV": -1.5, "hydrostatic_bulk_modulus_GPa": 87.1}, "structure": {"cell": {"a": 6.793, "b": 9.64, "c": 5.471, "beta": 101.02}, "sites": [["Ca", "4g", 0, 0.312, 0], ["Nb", "4i", 0.2532, 0, 0.3938], ["O", "2c", 0, 0, 0.5], ["O", "4i", 0.4321, 0, 0.7093], ["O", "8j", 0.2298, 0.1592, 0.2078]], "relaxed_in": "r²SCAN", "starting_structure": "a calculated one from the Alexandria database"}, "ground_state": {"method": "r²SCAN", "program": "dft", "energy_above_hull_meV_per_atom": 30, "band_gap_eV": 4.6, "magnetic_order": "none"}, "notes_on_the_results": {"notes": ["With 2% less and more volume (steps of 0.02 in ln V), and the shape and atoms relaxed, the pressure changes by +1.76 and −1.73 GPa, which is a bulk modulus of 87.1 GPa. Each 1% of volume changes a by 0.05%, b by 0.69% and c by 0.31%, and the angles too.", "The r²SCAN gap changes by +40 meV when squeezed and by −41 meV when stretched, so dE/d ln V is −2.00 eV and dE/dP is 23.0 meV per GPa.", "The least direct gap changes by +29 meV when squeezed and by −31 meV when stretched, so its dE/d ln V is −1.50 eV and its dE/dP is 17.2 meV per GPa.", "The remaining notes are on the crystal's structure and ground state.", "The crystal lies 30 meV per atom above another structure of this formula, in space group Pna2_1."]}, "run_times": {"this_property": ["r²SCAN relaxation in a fixed cell, 9 runs (11 atoms, 240 k-points): from 10 s (2 steps) to 17 s (5 steps) on 16 vCPUs (AMD EPYC), summing to 2.0 min.", "r²SCAN single point with band energies, 3 runs (11 atoms): from 10 s (48 k-points, bands at 51 k-points) to 14 s (60 k-points, bands at 70 k-points) on 4 vCPUs (AMD EPYC), summing to 37 s.", "Together these used 34 vCPU-minutes."]}}